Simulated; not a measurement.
{"defect": "interstitial O", "place": "4.4 Å into the amorphous ZrO₂ from interface 2, amorphous ZrO₂ over amorphous Al₂O₃", "stack": "amorphous ZrO₂ on amorphous Al₂O₃", "series": ["interstitial O in a stack of amorphous ZrO₂ on amorphous Al₂O₃, by its depth at interface 2, amorphous ZrO₂ over amorphous Al₂O₃"], "model": "The clean cell has 250 atoms and is 11.0 × 11.0 Å in the plane. It repeats 12 Å of amorphous ZrO₂ and 11 Å of amorphous Al₂O₃, with no vacuum. The periodic stack has 12 Å of amorphous ZrO₂ and 11 Å of amorphous Al₂O₃, with two abrupt interfaces and no hydrogen. Both glasses were melted and quenched together, with walls to keep their cations from mixing, on the learned potential NEP89, and then annealed on the learned potential PET-MAD, while a restraint kept the layers from polarising along the normal. This one was chosen from 8 that r²SCAN relaxed, by their energies, gaps, built-in fields and odd coordinations. It was made with Hf, of which Zr then replaced all. r²SCAN aged it by keeping whichever of 294 local disturbances lowered it, and relaxed its atoms and its period at a fixed area. The glass rearranged a little on that replacement, with atoms moving by up to 1.3 Å. It is one model of many possible local structures.", "method": "Plane-wave PAW DFT in our DFT code, with waves that fade out about a cutoff of 510 eV and end at 561, the one k-point (¼, ¼, ¼) and 0.01 eV of Gaussian smearing. The meta-GGA r²SCAN and the screened hybrid HSE06 each relaxed all the atoms, at a fixed lattice. The learned potential PET-MAD, which knows no charge, relaxed 118 starts near this site and proposed 32 forms. Rough neutral single points, and then the relaxed states' orbitals, suggested which charges could be stable with the Fermi level between about 0.0 and 5.3 eV on HSE06's scale below. No charge past ±4 was tried, nor past ±2 in a cell that differs from the clean one only by an O atom or an added H. r²SCAN relaxed the likeliest forms, and some that were built by rule, with the charge +2, +1, 0, −1 or −2. In each charge that it held, it also relaxed any new form among the lowest two that another learned potential found from those forms and 32 or more distortions. That search had two rounds, whose starts and forms are counted together, repeats included. The second had more and other distortions, and handed up to twice as many forms to r²SCAN. HSE06 relaxed the lowest of them and further starts, with the charge +2, +1, 0, −1 or −2. Each charge's lowest state was then solved again, in every functional, with a free spin and a search for lower electronic states. A charge counts only if it stays at the defect. Its periodic images are removed by this study's own solution of Komsa and Pasquarello's model, with a Gaussian charge and a fitted dipole between layers of calculated permittivity, lined up at the far atoms. As a check, HSE06 relaxed each state again in a cell of twice the area, without that search. A layer's band edges are calculated apart, in the same functional on a k-mesh, and lined up by the potential at its inner atoms. They are the bulk material's, and lack a thin layer's confinement, though a monolayer's are those of the lone sheet. A crystal's have r²SCAN's shift from spin–orbit coupling, which nothing else has, and a glass's lie in the tails of its bands. No energy has vibrations or temperature.", "known_errors": "Against 10 measured levels of dangling bonds at Si and SiC under SiO₂, HSE06 was 0.58 eV off on average (28% of the gap). That failed our check, as it did no better between like cases than predicting no change. On Si its +1/0 levels were on average 0.31 eV too low (28%), and its 0/−1 levels 0.13 eV too high (12%). On SiC those of a C adatom over a second-layer C, which may not be the measured centre, were 2.01 eV too high (62%). Against 46 measured levels of main-group defects in bulk crystals, placed in the middle of such stacks' channels, HSE06 gave a value for 43, and was 0.13 eV off on average (7% of the gap). That missed our marks, but beat predicting no change between like cases. Against 24 measured levels of transition metals placed likewise, HSE06 was 0.18 eV off on average (13% of the gap). That passed our check. Against 9 measured levels in insulators, which are less surely assigned, HSE06 gave a value for 7, and was 0.54 eV off on average (8% of the insulator's calculated gap), mostly too low. That missed our marks, but beat predicting no change between like cases. Against 36 measured valence offsets at insulators, HSE06 was 0.73 eV off on average (36% of their size), mostly too low. That missed our marks, but beat predicting no change between like cases. HSE06's isotropic hyperfine couplings were a median of 22% from 9 measured ones. That missed our marks, but beat predicting no change between like cases. A 4×4 k-mesh moved r²SCAN's formation energies of seven defects by up to 0.03 eV (about 1%) in a stack on Si that is 12 Å wide, and a Si vacancy's by 0.18 eV (about 5%) in one of 11 Å. The search for forms had one round unless the method says two, and it can miss a lower one, above all in a glass. After one round, a harder search put some charge over 0.1 eV lower in r²SCAN in 18 of 70 random defects, by 0.55 eV on average (19% of those formation energies) and up to 1.3. After two, a third round did so in 8 of 50 others, by 0.47 eV on average (23% of those formation energies) and up to 1.0. A state with fewer than two unpaired electrons had our DFT code's light search for lower electronic states, and its standard one lowered none of 180 such states. In 139 defects, VASP's r²SCAN levels on the same structures differed by 0.02 eV on average (0.8% of the first layer's HSE06 gap).", "notes": ["In HSE06 these atoms have left their sites in the clean stack, by up to 1.5 Å: in charge −2, O229. The energies and levels of such a charge include that rearrangement.", "In charge +1 the atoms ended in different forms in HSE06 and r²SCAN, so part of their difference is one of structure.", "In HSE06's charge −2 the added atom has displaced one of the stack's own, which leaves O229 as the interstitial. ", "A level within about 1 eV of an edge of amorphous ZrO₂ may be that of a carrier which the glass traps by itself, beside the defect.", "In charge −2 it lies 2.7 Å into the amorphous ZrO₂ from interface 2, amorphous ZrO₂ over amorphous Al₂O₃.", "In HSE06 the valence band of amorphous Al₂O₃ reaches into the gap of amorphous ZrO₂, to 0.38 eV, so a level or a Fermi level under that lies in that band."], "conventions": "Edges, levels and orbitals count from each functional's own valence edge of amorphous ZrO₂, where that layer comes nearest to the defect. A formation energy has the Fermi level there, and exchanges atoms with O₂ molecules. Atoms keep their numbers in the clean stack. The near atoms' places count from the defect's centre, with z across the layers. Each is at its periodic image nearest that, so a bond may cross the cell's edge. An IAO charge is an atom's charge in our DFT code's intrinsic atomic orbitals. A distortion includes any shift of whole layers against each other, which so small a cell can exaggerate.", "band_edges_eV": {"HSE06": {"amorphous ZrO₂": {"valence": 0.0, "conduction": 5.06}, "amorphous Al₂O₃": {"valence": 0.38, "conduction": 5.82}}, "HISS": {"amorphous ZrO₂": {"valence": 0.0, "conduction": 5.85}, "amorphous Al₂O₃": {"valence": 0.3, "conduction": 6.8}}, "TASK": {"amorphous ZrO₂": {"valence": 0.0, "conduction": 4.67}, "amorphous Al₂O₃": {"valence": 0.48, "conduction": 6.6}}, "r²SCAN": {"amorphous ZrO₂": {"valence": 0.0, "conduction": 3.99}, "amorphous Al₂O₃": {"valence": 0.52, "conduction": 4.89}}}, "lowest held charges as the Fermi level rises through the gap of amorphous ZrO₂": {"HSE06": ["+2", "+1", "0", "−2"], "HISS": ["+2", "+1", "0", "−2"], "TASK": ["+1", "0", "−2"], "r²SCAN": ["+1", "0", "−2"]}, "charge_transition_levels": [{"charges": "+2/+1", "eV": {"HSE06": 0.41, "HISS": 0.77, "TASK": -0.4, "r²SCAN": -0.24}, "against amorphous ZrO₂": {"in the gap": ["HSE06", "HISS"], "under the valence edge": ["TASK", "r²SCAN"]}, "in_HSE06": {"both_charges_can_be_the_lowest": true, "note": "The two charges differ in their bonds, so the distortion and any relaxation energy include that rebonding, which may have a barrier.", "from the edges of amorphous ZrO₂, eV": {"over_valence": 0.41, "under_conduction": 4.65}, "from the edges of amorphous Al₂O₃, eV": {"over_valence": 0.03, "under_conduction": 5.41}, "at the fixed atoms of charge +2": {"vertical_level_eV": 4.65, "relaxation_energy_eV": 4.24}, "eV in a cell of twice the area": 0.43}}, {"charges": "+1/0", "eV": {"HSE06": 1.36, "HISS": 1.85, "TASK": 0.43, "r²SCAN": 0.48}, "against amorphous ZrO₂": {"in the gap": ["HSE06", "HISS", "TASK", "r²SCAN"]}, "in_HSE06": {"both_charges_can_be_the_lowest": true, "mass_weighted_distortion_angstrom_root_u": 15.5, "note": "The two charges differ in their bonds, so the distortion and any relaxation energy include that rebonding, which may have a barrier.", "from the edges of amorphous ZrO₂, eV": {"over_valence": 1.36, "under_conduction": 3.7}, "from the edges of amorphous Al₂O₃, eV": {"over_valence": 0.98, "under_conduction": 4.46}, "at the fixed atoms of charge +1": {"vertical_level_eV": 3.26, "relaxation_energy_eV": 1.9}, "eV in a cell of twice the area": 1.33}}, {"charges": "0/−1", "eV": {"HSE06": 2.03, "HISS": 2.49, "TASK": 1.2, "r²SCAN": 1.1}, "against amorphous ZrO₂": {"in the gap": ["HSE06", "HISS", "TASK", "r²SCAN"]}, "in_HSE06": {"both_charges_can_be_the_lowest": false, "mass_weighted_distortion_angstrom_root_u": 5.0, "note": "The two charges differ in their bonds, so the distortion and any relaxation energy include that rebonding, which may have a barrier.", "from the edges of amorphous ZrO₂, eV": {"over_valence": 2.03, "under_conduction": 3.04}, "from the edges of amorphous Al₂O₃, eV": {"over_valence": 1.65, "under_conduction": 3.79}, "eV in a cell of twice the area": 2.06}}, {"charges": "0/−2", "eV": {"HSE06": 1.81, "HISS": 2.29, "TASK": 1.12, "r²SCAN": 1.03}, "against amorphous ZrO₂": {"in the gap": ["HSE06", "HISS", "TASK", "r²SCAN"]}, "in_HSE06": {"both_charges_can_be_the_lowest": true, "mass_weighted_distortion_angstrom_root_u": 9.1, "note": "The two charges differ in their bonds, so the distortion and any relaxation energy include that rebonding, which may have a barrier.", "from the edges of amorphous ZrO₂, eV": {"over_valence": 1.81, "under_conduction": 3.25}, "from the edges of amorphous Al₂O₃, eV": {"over_valence": 1.43, "under_conduction": 4.01}, "eV in a cell of twice the area": 1.86}}, {"charges": "−1/−2", "eV": {"HSE06": 1.59, "HISS": 2.09, "TASK": 1.03, "r²SCAN": 0.97}, "against amorphous ZrO₂": {"in the gap": ["HSE06", "HISS", "TASK", "r²SCAN"]}, "in_HSE06": {"both_charges_can_be_the_lowest": false, "mass_weighted_distortion_angstrom_root_u": 6.1, "note": "The two charges differ in their bonds, so the distortion and any relaxation energy include that rebonding, which may have a barrier.", "from the edges of amorphous ZrO₂, eV": {"over_valence": 1.59, "under_conduction": 3.47}, "from the edges of amorphous Al₂O₃, eV": {"over_valence": 1.21, "under_conduction": 4.23}, "at the fixed atoms of charge −1": {"vertical_level_eV": 3.48, "relaxation_energy_eV": 1.89}, "at the fixed atoms of charge −2": {"vertical_level_eV": 0.09, "relaxation_energy_eV": 1.5}, "eV in a cell of twice the area": 1.66}}], "U = E(q+1) + E(q−1) − 2E(q), in eV, by q": {"+1": {"HSE06": 0.95, "HISS": 1.08, "TASK": 0.83, "r²SCAN": 0.72}, "0": {"HSE06": 0.67, "HISS": 0.64, "TASK": 0.78, "r²SCAN": 0.61}, "−1": {"HSE06": -0.44, "HISS": -0.41, "TASK": -0.18, "r²SCAN": -0.13}}, "charge_states": [{"charge": "+2", "formation_energy_eV": {"HSE06": -0.93, "HISS": -1.85, "r²SCAN": 0.44}, "in_HSE06": {"net_spin_moment_mu_B": 0, "atoms": [{"atom": "O251", "bonds_angstrom": {"O222": 1.407, "O184": 1.436, "Zr28": 2.279}, "bond_angles_degrees": [83.9, 91.5, 114.2], "iao_charge": 0.0}, {"atom": "Zr7", "bonds_angstrom": {"O84": 2.035, "O249": 2.048, "O102": 2.049, "O207": 2.145, "O193": 2.202, "O109": 2.224, "O114": 2.709}, "iao_charge": 1.57, "iao_charge_in_the_clean_stack": 1.57}, {"atom": "O52", "bonds_angstrom": {"Zr9": 2.053, "Zr5": 2.072, "Zr16": 2.256}, "bond_angles_degrees": [103.5, 108.3, 146.5], "iao_charge": -0.8, "iao_charge_in_the_clean_stack": -0.8}, {"atom": "O86", "bonds_angstrom": {"Zr25": 2.176, "Zr38": 2.206, "Zr37": 2.304, "Zr3": 2.364}, "bond_angles_degrees": [90.9, 91.3, 93.3, 96.2, 111.9, 155.2], "iao_charge": -0.84, "iao_charge_in_the_clean_stack": -0.86}, {"atom": "Al161", "bonds_angstrom": {"O236": 1.811, "O173": 1.816, "O101": 1.818, "O49": 1.838, "O189": 1.908}, "iao_charge": 1.22, "iao_charge_in_the_clean_stack": 1.18}], "new_bonds_angstrom": {"Zr28–O251": 2.28, "O184–O251": 1.44, "O222–O251": 1.41}, "broken_bonds_angstrom": {"Zr7–O52": 3.22, "O86–Al161": 2.8}, "largest_move_of_a_host_atom_angstrom": {"within 5 Å": 0.51, "beyond": 0.4}, "localised_orbitals": [{"eV": 4.35, "spin": "both", "filling": 0.0, "share_on_the_near_atoms": 0.72, "largest_shares": {"Zr37": 0.17, "Zr3": 0.16, "O184": 0.13, "O251": 0.11}}], "included_correction_for_periodic_images_eV": 0.18, "near_atoms_angstrom": {"O229": [-0.24, -0.54, -0.87], "Zr20": [-1.43, 1.29, -0.98], "Zr21": [-1.38, -1.61, 0.66], "O51": [0.51, 1.17, 1.91], "Zr35": [1.11, -0.24, -2.33], "O251": [2.25, 1.3, -0.44], "O43": [-2.69, -0.11, -0.13], "O99": [0.31, -2.12, 1.87], "O199": [0.4, 1.74, -2.31], "O75": [-0.33, 2.92, -0.04], "O234": [-1.96, -0.57, 2.32], "O194": [-2.16, 1.96, 1.38], "O222": [2.9, 0.63, -1.49], "O58": [3.18, -0.56, 1.28], "Zr31": [2.02, 0.11, 2.85], "O84": [-0.78, -3.48, -0.05], "O184": [2.39, 2.73, -0.47], "Zr36": [1.1, 3.16, 1.76], "O102": [-2.81, -2.41, -1.82], "O114": [-3.31, -2.52, 0.77], "Zr3": [0.78, 4.11, -1.41], "Zr28": [4.25, 1.06, 0.62], "Zr16": [0.72, -4.28, 1.17], "Zr5": [-2.25, 3.9, 0.51], "Zr7": [-2.36, -4.26, -1.07], "Zr25": [1.28, 2.55, -4.2], "O207": [-1.27, 4.91, -1.31], "O109": [-1.27, -4.1, -3.0], "O86": [2.6, 3.63, -2.85], "O52": [-0.98, 5.25, 1.43], "Zr37": [4.24, 3.83, -1.25], "O249": [-3.56, -5.4, 0.14], "Zr9": [-1.91, -5.34, 3.21], "O101": [3.29, 2.4, -5.16], "O49": [5.13, 1.35, -3.89], "O193": [-3.53, -5.28, -2.64], "Zr38": [2.34, 5.49, -4.01], "O236": [-5.43, 3.7, -2.92], "Al161": [4.82, 3.07, -4.45], "O189": [4.42, 4.89, -4.87], "O173": [-5.36, 2.94, -6.06]}}, "change of HSE06's formation energy in a cell of twice the area, eV": 0.01, "higher_forms_without_the_electronic_search": {"HSE06": [{"eV_higher": 0.1, "net_spin_moment_mu_B": 0, "new_bonds_angstrom": {"Zr28–O251": 2.33, "O58–O251": 1.43, "O222–O251": 1.42}, "broken_bonds_angstrom": {"Zr7–O52": 3.25, "Zr36–O184": 2.93}}], "r²SCAN": [{"eV_higher": 0.06, "net_spin_moment_mu_B": 0, "new_bonds_angstrom": {"Zr28–O251": 2.27, "O184–O251": 1.51, "O222–O251": 1.41}, "broken_bonds_angstrom": {"Zr7–O52": 3.11}}]}}, {"charge": "+1", "formation_energy_eV": {"HSE06": -0.53, "HISS": -1.08, "r²SCAN": 0.2}, "in_HSE06": {"net_spin_moment_mu_B": 1, "atoms": [{"atom": "O251", "bonds_angstrom": {"O222": 1.297, "Zr35": 2.262, "Zr28": 2.339}, "bond_angles_degrees": [68.5, 112.2, 171.4], "iao_charge": -0.22}, {"atom": "O222", "bonds_angstrom": {"O251": 1.297, "Zr35": 2.155}, "bond_angles_degrees": [77.5], "iao_charge": -0.15, "iao_charge_in_the_clean_stack": -0.71}, {"atom": "Zr28", "bonds_angstrom": {"O57": 1.996, "O90": 2.05, "O89": 2.057, "O58": 2.065, "O79": 2.068, "O251": 2.339}, "iao_charge": 1.58, "iao_charge_in_the_clean_stack": 1.62}, {"atom": "O86", "bonds_angstrom": {"Zr25": 2.151, "Zr38": 2.161, "Zr3": 2.334, "Zr37": 2.392}, "bond_angles_degrees": [88.4, 93.4, 93.4, 94.1, 112.2, 154.2], "iao_charge": -0.83, "iao_charge_in_the_clean_stack": -0.86}, {"atom": "Al161", "bonds_angstrom": {"O236": 1.802, "O101": 1.82, "O173": 1.834, "O49": 1.835, "O189": 1.907}, "iao_charge": 1.21, "iao_charge_in_the_clean_stack": 1.18}], "new_bonds_angstrom": {"Zr28–O251": 2.34, "Zr35–O251": 2.26, "O222–O251": 1.3}, "broken_bonds_angstrom": {"Zr28–O222": 3.07, "O86–Al161": 2.74}, "largest_move_of_a_host_atom_angstrom": {"within 5 Å": 0.94, "beyond": 0.27}, "hirshfeld_spins": {"O222": 0.51, "O251": 0.44}, "hyperfine_couplings_MHz": [{"atom": "O222", "isotope": "O-17", "isotropic": -44.5, "principal_values": [-235.3, 47.8, 54.1]}, {"atom": "O251", "isotope": "O-17", "isotropic": -43.5, "principal_values": [-208.8, 36.4, 41.9]}, {"atom": "Zr28", "isotope": "Zr-91", "isotropic": 3.2, "principal_values": [2.3, 3.3, 3.8]}, {"atom": "O86", "isotope": "O-17", "isotropic": -1.6, "principal_values": [-3.6, -0.6, -0.5]}], "localised_orbitals": [{"eV": 2.66, "spin": "down", "filling": 0.0, "share_on_the_near_atoms": 0.97, "largest_shares": {"O222": 0.47, "O251": 0.41}}], "included_correction_for_periodic_images_eV": 0.04, "near_atoms_angstrom": {"O229": [-0.25, -0.5, -0.87], "Zr21": [-1.35, -1.54, 0.62], "Zr20": [-1.4, 1.32, -1.01], "O51": [0.55, 1.18, 1.9], "Zr35": [1.12, -0.29, -2.37], "O43": [-2.69, -0.09, -0.15], "O99": [0.29, -2.08, 1.89], "O199": [0.46, 1.67, -2.3], "O251": [2.77, 0.24, -0.92], "O75": [-0.32, 2.95, -0.06], "O234": [-1.95, -0.52, 2.3], "O194": [-2.15, 2.0, 1.37], "O84": [-0.69, -3.33, -0.18], "Zr31": [2.03, 0.12, 2.89], "O58": [3.25, -0.56, 1.38], "Zr36": [1.25, 3.15, 1.62], "O222": [3.06, 0.61, -2.12], "O89": [2.94, 1.97, 1.92], "Zr3": [0.92, 4.12, -1.37], "Zr28": [4.29, 1.07, 0.66], "Zr25": [1.26, 2.52, -4.19], "O57": [-5.16, -0.16, 0.41], "O86": [2.6, 3.61, -2.91], "O79": [5.15, 2.02, -0.97], "Zr37": [4.19, 3.82, -1.14], "O90": [5.46, 1.81, 2.17], "O101": [3.29, 2.38, -5.16], "O49": [5.15, 1.32, -3.91], "Zr38": [2.37, 5.45, -4.01], "O236": [-5.44, 3.67, -2.91], "Al161": [4.81, 3.05, -4.43], "O189": [4.42, 4.86, -4.87], "O173": [-5.37, 2.92, -6.06]}}, "change of HSE06's formation energy in a cell of twice the area, eV": 0.03, "higher_forms_without_the_electronic_search": {"r²SCAN": [{"eV_higher": 0.26, "net_spin_moment_mu_B": 1, "new_bonds_angstrom": {"Zr35–O251": 2.1, "O222–O251": 1.33}}, {"eV_higher": 0.68, "net_spin_moment_mu_B": 1, "new_bonds_angstrom": {"Zr16–O251": 2.32, "Zr19–O234": 2.58, "Zr19–O251": 2.23, "Zr21–O102": 2.46, "Zr31–O99": 2.46, "Zr33–O251": 2.78, "Zr36–O52": 2.48, "O99–O251": 1.35}, "broken_bonds_angstrom": {"Zr6–O234": 3.03, "Zr7–O52": 3.44, "Zr7–O114": 2.95, "Zr16–O99": 3.26, "Zr19–O99": 2.95, "Zr36–O184": 3.15}}, {"eV_higher": 0.76, "net_spin_moment_mu_B": 1, "new_bonds_angstrom": {"Zr10–O251": 2.23, "Zr16–O251": 2.27, "Zr33–O251": 2.37, "O70–O251": 1.44}, "broken_bonds_angstrom": {"Zr16–O70": 2.94}}]}}, {"charge": "0", "formation_energy_eV": {"HSE06": 0.83, "HISS": 0.78, "r²SCAN": 0.68}, "in_HSE06": {"net_spin_moment_mu_B": 0, "atoms": [{"atom": "O251", "bonds_angstrom": {"O229": 1.468, "Zr20": 2.175, "Zr21": 2.249}, "bond_angles_degrees": [74.8, 76.1, 98.0], "iao_charge": -0.42}, {"atom": "Zr36", "bonds_angstrom": {"O47": 2.036, "O51": 2.047, "O89": 2.06, "O184": 2.122, "O175": 2.124, "O75": 2.252}, "iao_charge": 1.61, "iao_charge_in_the_clean_stack": 1.62}, {"atom": "O237", "bonds_angstrom": {"Zr29": 2.084, "Zr9": 2.231, "Zr14": 2.234}, "bond_angles_degrees": [100.8, 105.5, 139.6], "iao_charge": -0.86, "iao_charge_in_the_clean_stack": -0.89}, {"atom": "O86", "bonds_angstrom": {"Zr25": 2.132, "Zr38": 2.162, "Zr3": 2.334, "Zr37": 2.437}, "bond_angles_degrees": [89.9, 91.9, 93.7, 93.9, 112.4, 153.5], "iao_charge": -0.83, "iao_charge_in_the_clean_stack": -0.86}, {"atom": "Al161", "bonds_angstrom": {"O236": 1.799, "O101": 1.825, "O49": 1.835, "O173": 1.837, "O189": 1.902}, "iao_charge": 1.21, "iao_charge_in_the_clean_stack": 1.18}], "new_bonds_angstrom": {"Zr9–O237": 2.23, "Zr20–O251": 2.18, "Zr21–O251": 2.25, "O229–O251": 1.47}, "broken_bonds_angstrom": {"Zr36–O237": 3.22, "O86–Al161": 2.71}, "largest_move_of_a_host_atom_angstrom": {"within 5 Å": 0.51, "beyond": 0.7}, "included_correction_for_periodic_images_eV": -0.02, "near_atoms_angstrom": {"O251": [0.0, 0.0, 0.0], "O229": [-0.41, -0.75, -1.19], "Zr20": [-1.44, 1.31, -0.97], "Zr21": [-1.44, -1.55, 0.76], "Zr35": [1.34, -0.2, -2.31], "O51": [0.52, 1.49, 2.19], "O43": [-2.75, -0.09, -0.15], "O99": [0.28, -2.12, 1.93], "O199": [0.47, 1.7, -2.3], "O75": [-0.29, 2.96, -0.06], "O234": [-1.98, -0.47, 2.37], "O222": [2.94, 0.27, -1.35], "O194": [-2.2, 2.0, 1.34], "O58": [3.0, -0.66, 1.26], "O84": [-0.82, -3.38, -0.05], "Zr31": [1.98, 0.12, 2.86], "Zr36": [1.42, 3.15, 1.39], "Zr14": [-1.27, 1.35, 3.23], "O89": [2.98, 1.85, 1.72], "O184": [2.47, 3.05, -0.45], "Zr3": [0.89, 4.15, -1.45], "Zr25": [1.27, 2.53, -4.2], "O237": [-0.89, 3.52, 3.6], "O175": [1.25, 5.03, 0.42], "O86": [2.6, 3.62, -2.95], "O47": [2.32, 4.03, 2.99], "Zr37": [4.24, 3.83, -1.15], "O101": [3.28, 2.37, -5.18], "O49": [5.13, 1.34, -3.9], "Zr29": [-0.35, 3.48, 5.61], "Zr9": [-1.89, 5.49, 3.3], "O236": [-5.43, 3.7, -2.94], "Zr38": [2.38, 5.46, -4.07], "Al161": [4.79, 3.06, -4.44], "O189": [4.41, 4.86, -4.9], "O173": [-5.37, 2.91, -6.07]}}, "change of HSE06's formation energy in a cell of twice the area, eV": 0.01, "higher_forms_without_the_electronic_search": {"HSE06": [{"eV_higher": 0.18, "net_spin_moment_mu_B": 0, "new_bonds_angstrom": {"Zr19–O215": 2.38, "Zr28–O251": 2.15, "Zr35–O251": 2.07, "O222–O251": 1.46}, "broken_bonds_angstrom": {"Zr33–O215": 2.89}}], "r²SCAN": [{"eV_higher": 0.16, "net_spin_moment_mu_B": 0, "new_bonds_angstrom": {"Zr19–O215": 2.44, "Zr28–O251": 2.15, "Zr35–O251": 2.07, "O222–O251": 1.49}}, {"eV_higher": 0.22, "net_spin_moment_mu_B": 0, "new_bonds_angstrom": {"Zr9–O237": 2.2, "Zr31–O251": 2.18, "O51–O251": 1.48}, "broken_bonds_angstrom": {"Zr7–O52": 3.04, "Zr36–O237": 3.42, "O86–Al161": 2.73}}, {"eV_higher": 0.32, "net_spin_moment_mu_B": 0, "new_bonds_angstrom": {"Zr19–O215": 2.59, "Zr28–O251": 2.29, "Zr31–O251": 2.14, "Zr33–O251": 2.25, "O58–O251": 1.5}}, {"eV_higher": 0.48, "net_spin_moment_mu_B": 0, "new_bonds_angstrom": {"Zr10–O251": 2.21, "Zr16–O251": 2.23, "Zr33–O251": 2.24, "O70–O251": 1.49}}, {"eV_higher": 0.52, "net_spin_moment_mu_B": 0, "new_bonds_angstrom": {"Zr21–O102": 2.57, "Zr21–O251": 2.18, "Zr31–O251": 2.33, "Zr33–O99": 2.78, "Zr36–O52": 2.4, "O99–O251": 1.45}, "broken_bonds_angstrom": {"Zr7–O52": 3.4, "Zr21–O99": 3.0, "Zr36–O184": 3.26}}, {"eV_higher": 0.61, "net_spin_moment_mu_B": 0, "new_bonds_angstrom": {"Zr21–O102": 2.61, "Zr31–O251": 2.17, "Zr33–O251": 2.35, "Zr36–O52": 2.6, "O99–O251": 1.45}, "broken_bonds_angstrom": {"Zr7–O52": 3.44, "Zr7–O114": 2.88, "Zr36–O184": 3.11}}]}}, {"charge": "−1", "formation_energy_eV": {"HSE06": 2.86, "HISS": 3.27, "r²SCAN": 1.78}, "in_HSE06": {"net_spin_moment_mu_B": 1, "atoms": [{"atom": "O251", "bonds_angstrom": {"Zr20": 2.132, "Zr21": 2.169}, "bond_angles_degrees": [96.3], "iao_charge": -0.54}, {"atom": "O229", "bonds_angstrom": {"Zr35": 2.076, "Zr21": 2.344, "Zr30": 2.4, "Zr20": 2.402}, "bond_angles_degrees": [84.9, 93.1, 102.1, 120.5, 120.6, 131.5], "iao_charge": -0.73, "iao_charge_in_the_clean_stack": -0.81}, {"atom": "Zr28", "bonds_angstrom": {"O222": 1.929, "O57": 2.022, "O58": 2.066, "O89": 2.084, "O79": 2.113, "O184": 2.729}, "iao_charge": 1.6, "iao_charge_in_the_clean_stack": 1.62}, {"atom": "O90", "bonds_angstrom": {"Zr40": 1.965, "Zr6": 2.077}, "bond_angles_degrees": [162.0], "iao_charge": -0.78, "iao_charge_in_the_clean_stack": -0.81}, {"atom": "Zr36", "bonds_angstrom": {"O47": 2.031, "O51": 2.031, "O89": 2.076, "O184": 2.107, "O175": 2.12, "O75": 2.266}, "iao_charge": 1.6, "iao_charge_in_the_clean_stack": 1.62}, {"atom": "O237", "bonds_angstrom": {"Zr29": 2.075, "Zr9": 2.208, "Zr14": 2.274}, "bond_angles_degrees": [100.8, 106.2, 139.7], "iao_charge": -0.86, "iao_charge_in_the_clean_stack": -0.89}, {"atom": "O86", "bonds_angstrom": {"Zr25": 2.134, "Zr38": 2.162, "Zr3": 2.333, "Zr37": 2.433}, "bond_angles_degrees": [90.2, 92.1, 93.6, 93.9, 113.1, 152.7], "iao_charge": -0.83, "iao_charge_in_the_clean_stack": -0.86}, {"atom": "Al161", "bonds_angstrom": {"O236": 1.798, "O101": 1.82, "O49": 1.834, "O173": 1.841, "O189": 1.903}, "iao_charge": 1.21, "iao_charge_in_the_clean_stack": 1.18}], "new_bonds_angstrom": {"Zr9–O237": 2.21, "Zr20–O251": 2.13, "Zr21–O251": 2.17, "Zr30–O229": 2.4}, "broken_bonds_angstrom": {"Zr28–O90": 2.9, "Zr36–O237": 3.25, "O86–Al161": 2.74}, "largest_move_of_a_host_atom_angstrom": {"within 5 Å": 1.0, "beyond": 0.37}, "hirshfeld_spins": {"O251": 0.66, "O229": 0.27}, "hyperfine_couplings_MHz": [{"atom": "O251", "isotope": "O-17", "isotropic": -45.1, "principal_values": [-273.2, 67.8, 70.1]}, {"atom": "O229", "isotope": "O-17", "isotropic": -78.6, "principal_values": [-172.5, -32.3, -30.9]}, {"atom": "Zr30", "isotope": "Zr-91", "isotropic": -19.7, "principal_values": [-26.6, -16.4, -16.1]}, {"atom": "O51", "isotope": "O-17", "isotropic": -12.6, "principal_values": [-24.2, -6.9, -6.8]}], "localised_orbitals": [{"eV": 3.26, "spin": "down", "filling": 0.0, "share_on_the_near_atoms": 0.91, "largest_shares": {"O251": 0.57, "O229": 0.24}}], "included_correction_for_periodic_images_eV": 0.02, "near_atoms_angstrom": {"O251": [0.0, 0.11, 0.09], "O229": [-0.68, -0.96, -1.56], "Zr21": [-1.36, -1.49, 0.62], "Zr20": [-1.42, 1.26, -1.02], "Zr35": [1.14, -0.3, -2.31], "O51": [0.54, 1.52, 2.23], "O43": [-2.81, -0.08, -0.18], "O99": [0.27, -2.15, 1.91], "O199": [0.41, 1.66, -2.33], "O75": [-0.3, 2.96, -0.07], "O234": [-1.96, -0.49, 2.31], "O222": [2.82, 0.19, -1.39], "O194": [-2.2, 1.99, 1.36], "O58": [2.95, -0.7, 1.26], "O84": [-0.82, -3.37, -0.08], "Zr31": [1.99, 0.12, 2.86], "Zr14": [-1.27, 1.32, 3.21], "Zr36": [1.43, 3.14, 1.38], "O89": [3.0, 1.82, 1.69], "O184": [2.45, 3.02, -0.46], "Zr28": [3.87, 0.76, 0.12], "Zr6": [-3.85, 0.69, 1.63], "Zr30": [-1.61, -2.13, -3.44], "Zr3": [0.88, 4.16, -1.44], "Zr25": [1.27, 2.5, -4.17], "O237": [-0.91, 3.53, 3.61], "O175": [1.25, 5.02, 0.42], "O86": [2.6, 3.62, -2.93], "O57": [-5.35, -0.16, 0.38], "O47": [2.32, 4.01, 2.98], "O79": [5.16, 2.02, -0.98], "Zr37": [4.22, 3.82, -1.13], "Zr40": [4.2, 2.82, 3.28], "O90": [-5.45, 1.9, 2.19], "O101": [3.3, 2.37, -5.16], "O49": [5.14, 1.32, -3.89], "Zr29": [-0.35, 3.48, 5.6], "Zr9": [-1.89, 5.48, 3.29], "O236": [-5.43, 3.68, -2.91], "Zr38": [2.36, 5.44, -4.06], "Al161": [4.81, 3.05, -4.42], "O189": [4.43, 4.85, -4.89], "O173": [-5.36, 2.91, -6.06]}}, "change of HSE06's formation energy in a cell of twice the area, eV": 0.03, "higher_forms_without_the_electronic_search": {"r²SCAN": [{"eV_higher": 0.69, "net_spin_moment_mu_B": 1, "new_bonds_angstrom": {"Zr9–O237": 2.17, "Zr20–O251": 2.09, "Zr21–O251": 2.04, "Zr30–O229": 2.1, "Zr35–O251": 2.39}, "broken_bonds_angstrom": {"Zr3–O199": 2.93, "Zr7–O52": 3.2, "Zr20–O194": 2.98, "Zr20–O229": 2.89, "Zr28–O90": 2.96, "Zr36–O237": 3.36, "Zr38–O46": 3.0, "O86–Al161": 2.86}}, {"eV_higher": 0.98, "net_spin_moment_mu_B": 1, "new_bonds_angstrom": {"Zr19–O215": 2.33, "Zr28–O251": 2.15, "Zr31–O99": 2.34, "Zr31–O251": 2.76, "Zr35–O251": 2.03, "Zr36–O52": 2.42}, "broken_bonds_angstrom": {"Zr7–O52": 3.49, "Zr16–O99": 2.89, "Zr36–O184": 3.2}}]}}, {"charge": "−2", "formation_energy_eV": {"HSE06": 4.45, "HISS": 5.36, "r²SCAN": 2.75}, "in_HSE06": {"net_spin_moment_mu_B": 0, "atoms": [{"atom": "O251", "bonds_angstrom": {"Zr20": 2.033, "Zr21": 2.053, "Zr35": 2.342}, "bond_angles_degrees": [93.1, 101.6, 110.3], "iao_charge": -0.77}, {"atom": "Zr3", "bonds_angstrom": {"O46": 2.057, "O219": 2.072, "O175": 2.086, "O75": 2.193, "O184": 2.197, "O86": 2.252, "O207": 2.336}, "iao_charge": 1.57, "iao_charge_in_the_clean_stack": 1.58}, {"atom": "O199", "bonds_angstrom": {"Zr35": 2.059, "Zr25": 2.176, "Zr20": 2.211}, "bond_angles_degrees": [96.3, 110.8, 148.5], "iao_charge": -0.81, "iao_charge_in_the_clean_stack": -0.86}, {"atom": "Zr7", "bonds_angstrom": {"O102": 2.02, "O84": 2.026, "O249": 2.039, "O207": 2.102, "O193": 2.241, "O109": 2.262, "O114": 2.747}, "iao_charge": 1.55, "iao_charge_in_the_clean_stack": 1.57}, {"atom": "O52", "bonds_angstrom": {"Zr9": 2.031, "Zr5": 2.055, "Zr16": 2.218}, "bond_angles_degrees": [104.1, 111.0, 144.8], "iao_charge": -0.78, "iao_charge_in_the_clean_stack": -0.8}, {"atom": "Zr20", "bonds_angstrom": {"O251": 2.033, "O43": 2.118, "O61": 2.12, "O75": 2.17, "O92": 2.181, "O199": 2.211, "O194": 2.524}, "iao_charge": 1.56, "iao_charge_in_the_clean_stack": 1.6}, {"atom": "O229", "bonds_angstrom": {"Zr35": 2.039, "Zr30": 2.065, "Zr21": 2.291}, "bond_angles_degrees": [109.2, 112.8, 136.2], "iao_charge": -0.8, "iao_charge_in_the_clean_stack": -0.81}, {"atom": "Zr28", "bonds_angstrom": {"O222": 1.9, "O57": 2.043, "O58": 2.067, "O89": 2.105, "O79": 2.106, "O184": 2.781}, "iao_charge": 1.59, "iao_charge_in_the_clean_stack": 1.62}], "new_bonds_angstrom": {"Zr9–O237": 2.19, "Zr20–O251": 2.03, "Zr21–O251": 2.05, "Zr30–O229": 2.06, "Zr35–O251": 2.34}, "broken_bonds_angstrom": {"Zr3–O199": 2.94, "Zr7–O52": 3.16, "Zr20–O229": 3.11, "Zr28–O90": 3.04, "Zr36–O237": 3.34, "Zr38–O46": 2.98, "O86–Al161": 2.86}, "largest_move_of_a_host_atom_angstrom": {"within 5 Å": 1.5, "beyond": 0.76}, "localised_orbitals": [{"eV": 0.35, "spin": "both", "filling": 1.0, "share_on_the_near_atoms": 0.75, "largest_shares": {"O229": 0.31, "O251": 0.28, "O109": 0.05}}], "included_correction_for_periodic_images_eV": 0.15, "near_atoms_angstrom": {"O251": [-0.01, 0.11, -0.12], "Zr21": [-1.22, -1.42, 0.51], "Zr20": [-1.36, 1.37, -0.97], "O229": [-0.66, -1.57, -1.7], "Zr35": [0.96, -0.43, -2.18], "O43": [-2.73, -0.06, -0.23], "O51": [0.58, 1.59, 2.26], "O199": [0.35, 1.52, -2.36], "O99": [0.34, -2.1, 1.91], "O234": [-1.92, -0.45, 2.25], "O75": [-0.27, 3.03, -0.09], "O222": [2.76, 0.13, -1.38], "O194": [-2.16, 2.02, 1.33], "O58": [2.96, -0.68, 1.27], "Zr31": [2.01, 0.15, 2.84], "O84": [-0.89, -3.44, 0.05], "Zr36": [1.45, 3.17, 1.34], "O61": [-2.35, 0.98, -2.8], "O89": [3.03, 1.84, 1.63], "Zr28": [3.85, 0.73, 0.05], "O184": [2.44, 3.06, -0.5], "O114": [-3.36, -2.41, 0.82], "O92": [-3.08, 2.71, -1.01], "Zr30": [-1.59, -2.19, -3.44], "Zr16": [0.6, -4.21, 1.21], "O102": [-3.13, -2.56, -1.92], "Zr5": [-2.24, 3.95, 0.51], "Zr3": [0.89, 4.28, -1.47], "Zr25": [1.24, 2.45, -4.12], "Zr7": [-2.42, -4.22, -1.02], "O46": [-0.05, 3.95, -3.27], "O175": [1.3, 5.08, 0.41], "O109": [-1.34, -4.15, -3.01], "O86": [2.49, 3.68, -2.93], "O207": [-1.33, 5.0, -1.26], "O57": [-5.31, -0.12, 0.36], "O79": [5.13, 2.03, -1.0], "O52": [-1.07, 5.35, 1.46], "O219": [1.73, -4.99, -2.23], "O249": [-3.63, -5.35, 0.16], "Zr9": [-1.87, 5.48, 3.32], "O193": [-3.62, -5.32, -2.56]}}, "change of HSE06's formation energy in a cell of twice the area, eV": 0.11, "higher_forms_without_the_electronic_search": {"HSE06": [{"eV_higher": 0.16, "net_spin_moment_mu_B": 0, "new_bonds_angstrom": {"Zr9–O237": 2.17, "Zr18–O227": 2.26, "Zr20–O251": 2.08, "Zr21–O251": 2.12, "Zr30–O61": 2.53, "Zr30–O229": 2.06, "Zr35–O58": 2.5, "Zr35–O70": 2.18, "Zr35–O251": 2.14, "O62–Al121": 1.85, "O109–Al170": 1.93}, "broken_bonds_angstrom": {"Zr7–O52": 3.26, "Zr7–O114": 3.41, "Zr18–O109": 3.14, "Zr20–O194": 2.97, "Zr21–O229": 3.35, "Zr35–O62": 4.48, "Zr35–O91": 4.02, "Zr35–O199": 3.8, "Zr36–O237": 3.35, "O86–Al161": 2.77, "Al167–O227": 3.23}}], "r²SCAN": [{"eV_higher": 0.66, "net_spin_moment_mu_B": 0, "new_bonds_angstrom": {"Zr9–O237": 2.24, "Zr19–O215": 2.33, "Zr28–O251": 2.08, "Zr31–O99": 2.49, "Zr31–O251": 2.35, "Zr35–O251": 2.1, "O109–Al170": 1.98}, "broken_bonds_angstrom": {"Zr3–O199": 2.89, "Zr7–O109": 3.09, "Zr28–O90": 3.02, "Zr28–O184": 3.06, "Zr33–O215": 2.86, "Zr36–O237": 3.2, "Zr38–O46": 3.12, "O86–Al161": 2.86}}, {"eV_higher": 0.79, "net_spin_moment_mu_B": 0, "new_bonds_angstrom": {"Zr9–O237": 2.23, "Zr19–O215": 2.35, "Zr28–O251": 2.08, "Zr31–O99": 2.48, "Zr31–O251": 2.34, "Zr35–O251": 2.1}, "broken_bonds_angstrom": {"Zr28–O90": 3.04, "Zr28–O184": 2.92, "Zr36–O237": 3.27, "Zr38–O46": 2.99, "O86–Al161": 2.82}}, {"eV_higher": 1.25, "net_spin_moment_mu_B": 0, "new_bonds_angstrom": {"Zr9–O237": 2.3, "Zr10–O251": 2.19, "Zr16–O251": 2.25, "Zr19–O215": 2.33, "Zr35–O251": 2.07, "Zr40–O111": 2.52, "O109–Al170": 1.99}, "broken_bonds_angstrom": {"Zr7–O109": 3.3, "Zr16–O52": 3.12, "Zr28–O184": 3.16, "Zr33–O215": 3.31, "Zr35–O199": 3.08}}]}}], "to_add_to_HSE06's_formation_energies_eV": {"with O from amorphous ZrO₂ that is in equilibrium with the element Zr": 5.16}, "agreement_of_the_functionals": {"formation_energies_of_one_sign": "3 of 5"}, "run_times": ["r²SCAN relaxation in our DFT code, 35 runs (250 to 251 atoms): 46 to 1,637 s each on 16 vCPUs (AMD EPYC, AMD EPYC 9755, Intel Xeon, Intel Xeon Platinum 8488C).", "search of the defect's forms with the learned potential PET-MAD, 2 runs (251 atoms): 478 to 662 s each on 16 vCPUs (Intel Xeon).", "r²SCAN single point with a search for lower states in our DFT code, 6 runs (250 to 251 atoms): 138 to 468 s each on 16 vCPUs (AMD EPYC, Intel Xeon, Intel Xeon 6975P-C).", "r²SCAN rough single points on the proposed forms in our DFT code, 5 runs (251 atoms): 90 to 276 s each on 16 vCPUs (AMD EPYC, Intel Xeon).", "relaxations with a learned potential, and not DFT, 10 runs (251 atoms): 10 to 17 s each on one shared H100.", "HSE06 relaxation in our DFT code, 9 runs (250 to 251 atoms): 357 to 4,624 s each on 16 vCPUs (AMD EPYC, Intel Xeon).", "HSE06 single point with a search for lower states in our DFT code, 10 runs (250 to 251 atoms): 548 to 3,171 s each on 32 vCPUs (AMD EPYC, Intel Xeon).", "HISS single point with a search for lower states in our DFT code, 6 runs (250 to 251 atoms): 638 to 2,590 s each on 32 vCPUs (AMD EPYC, Intel Xeon).", "TASK single point with a search for lower states in our DFT code, 6 runs (250 to 251 atoms): 157 to 282 s each on 16 vCPUs (AMD EPYC).", "HSE06 relaxation in our DFT code, 6 runs (500 to 501 atoms): 23 to 120 s each on one H100."]}